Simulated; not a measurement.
{"formula": "NiCoFeF6", "space_group": "P4_2nm", "property": "altermagnetism and spin splitting", "method": {"name": "r²SCAN+U (U = 2.4 eV on Ni, 2.3 eV on Co and 2.5 eV on Fe)", "program": "dft", "known_error": "Its classing of a given order agreed with a second analysis for all 137 antiferromagnets in our tests, and r²SCAN overstated the largest splitting by 40% in the one metal that we set against photoemission (Yang et al., arXiv:2405.12575)."}, "notes": ["The remaining notes are on the crystal's structure and ground state.", "In our tests on five chlorides and bromides, the gap in r²SCAN with a U was up to 1.5 eV too narrow. We have tested no fluoride, whose gap may be several eV too narrow.", "r²SCAN+U can choose the wrong magnetic order, or give one to a crystal that really has none."], "values": {"is_altermagnet": true, "largest_spin_moment_within_a_sphere_μB": 3.47, "wave_type": "d", "mean_splitting_in_the_top_1_eV_of_filled_states_eV": 0.01, "mean_splitting_in_the_bottom_1_eV_of_empty_states_eV": 0.024, "largest_splitting_in_those_filled_states_eV": 0.026, "is_clearly_below_other_sorts_of_order": true, "best_other_order_less_best_altermagnet_meV_per_magnetic_atom": 3.4}, "structure": {"cell": {"a": 4.689, "c": 9.555}, "sites": [["Ni", "2a", 0, 0, 0], ["Co", "2a", 0, 0, 0.334], ["Fe", "2a", 0, 0, 0.6667], ["F", "4c", 0.1951, 0.1951, 0.1642], ["F", "4c", 0.1971, 0.1971, 0.839], ["F", "4c", 0.2001, 0.2001, 0.4974]], "relaxed_in": "r²SCAN+U (U = 2.4 eV on Ni, 2.3 eV on Co and 2.5 eV on Fe)", "starting_structure": "a calculated one from the Alexandria database"}, "ground_state": {"method": "r²SCAN+U", "program": "dft", "energy_above_hull_meV_per_atom": 3, "magnetic_order": "antiferromagnetic"}, "notes_on_the_results": {"notes": ["In the calculated order, spins are parallel out to 3.19 Å, and opposed in all of the Co–Ni pairs at 3.68 Å and in all of the Fe–Ni pairs at 3.68 Å. The real crystal's pattern can be another.", "It is an altermagnet, of d-wave type. No translation or inversion takes one spin's atoms to the other's, but a fourfold screw rotation does. So the two spins' bands are split, with a sign that changes across two surfaces through Γ. Of the orders that were searched, the best that isn't an altermagnet lies 4.3 meV per Ni or Co or Fe atom higher. That compares the best order of each sort on the structure and k-points of the search's rougher runs, and so leaves out what each gains by relaxing. An order that alternates from cell to cell is no altermagnet. For each of the 5 distinct ways to double the cell, the one that is most like this order was also run, with no atom moved from this order's own relaxed structure. The lowest of those, which alternates across the (001) planes, lies 3.4 meV per Ni or Co or Fe atom higher. The energy that is given for the best other order counts the lowest of the doubled cells too.", "The splittings leave out spin–orbit coupling, and are between each band and the same band of the other spin at its k-point. A mean splitting is over a mesh of 1,009 k-points that is skewed to keep off the planes where symmetry allows no splitting. The largest splitting found in the top 1 eV of the filled states is 0.026 eV, between −0.04 and −0.02 eV from the valence top, at a point near k = (0.24, 0.23, 0.03). Bands are paired in order of energy, which understates a splitting where they cross. Here k is in the reciprocal axes of the conventional cell."]}, "run_times": {"this_property": ["r²SCAN+U single point with band energies, 2 runs (18 atoms, 192 k-points, bands at 252 k-points, spin-polarised): 66 to 75 s each on 16 vCPUs (AMD EPYC).", "r²SCAN+U single point, 6 runs (spin-polarised): from 16 s (18 atoms, 128 k-points) to 56 s (36 atoms, 64 k-points) on 16 vCPUs (AMD EPYC), summing to 3.2 min.", "Together these used 89 vCPU-minutes."]}}